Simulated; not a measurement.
{"fragment": "C2H5", "formula": "C2H5", "covered_by": "(EtCp)*, 4 in the cell, or 2.3 a nm²", "abbreviations": {"EtCp": "ethylcyclopentadienyl, C7H9"}, "face": "Mo(110)", "about": "Part of a network of reactions for the thermal atomic layer deposition of Mo on itself. The slab was cut from the crystal at rev-vdW-DF2's lattice (a = 3.149 Å), and is 6.7 Å thick, with its lowest 50% of atoms held. In rev-vdW-DF2's tests of this slab with Cl, CO and an adatom, a finer k-mesh than the energies' moved an energy of adsorption by up to 0.03 eV (1.5%), a wider cell (where the site was the same) by 0.02 eV (0.8%), and more held layers by 0.02 eV (0.9%), where the percentages are of those energies' mean size. ", "method": "Plane-wave PAW DFT in our DFT code. rev-vdW-DF2 made the structures and vibrations, from starts that learned potentials proposed, and r²SCAN+rVV10, optB88-vdW and RPBE are single points on those structures. optB88-vdW is close kin to rev-vdW-DF2, so their agreement shows little. RPBE has no dispersion, so it binds large fragments too weakly, to the slab and to each other. A star marks what is adsorbed. Energies are electronic, with no zero-point energy unless they say so. PET-MAD ran with D3 dispersion. The slab is Mo100, with its lowest 50 atoms held, in a cell of 1.75 nm² by 25 Å, with a dipole correction. Its k-mesh is 2×2 shifted for structures and 3×3 for energies, which are extrapolated from a Gaussian smearing of 0.2 eV. Each energy had a search for lower electronic states. rev-vdW-DF2's also tested for a magnet, and the other methods have spin only where it found one. In a bond or a structure the slab's atoms are marked (s) and the layer's (l), and z is from the slab's highest atom under the layer alone. Atoms count as bonded within 1.22 times the sum of their covalent radii plus 0.1 Å, and hollows of different stacking aren't told apart. Wavenumbers are with the slab held still, so by the reduced mass the stretch of a bond to one of its atoms is too low, by up to about half where that atom is much the lighter. The layer is held still too, so the stretch of a heavy atom's bond to one of its light atoms can be several times too low. The layer's copies are spectators, and whatever the equation names is added to them. Every structure has that same count, which stay whole on the slab but are arranged anew, and its energy is taken against the layer alone, as its own search arranged it, which needn't be the lowest way. What is added can squeeze the spectators into the rest of a small cell, which can cost more than on a wide face at this coverage. Only a metal atom that is added, bare or in a complex, may bond to spectators, and not if one of its ligands is their like. Any other bond to one counts as another species, and so as another step. Whether such a layer would form, or last at a process's temperature, isn't tested here.", "the_layer_alone_in_rev-vdW-DF2": {"copies_by_their_bonds": {"C to 1 Mo; C to 2 Mo (×4)": 3, "C to 1 Mo (×2); C to 2 Mo; C to 3 Mo (×2)": 1}}, "known_errors": ["Against 9 binding energies of H, O and small molecules on Ru, Rh and Ir, derived from measurements, the mean absolute error was 0.33 eV (29% of the mean size) in rev-vdW-DF2, 0.49 (43%) in r²SCAN+rVV10, 0.33 (29%) in optB88-vdW and 0.29 (25%) in RPBE. In rev-vdW-DF2, all of them were too strong. RPBE's error is mostly that of NH₃ and two alkanes, which it binds too weakly or not at all. In rev-vdW-DF2, 7 differences between them of over 0.2 eV (0.61 on average) were 25% off, and 100% had the right sign. So rev-vdW-DF2 missed our pass mark (0.2 eV and 25%, with differences under 50% off and 85% right in sign). Trends between faces are barely tested. No measured case had a halogen, a precursor or a large ligand, or was on Mo or a compound.", "That check is of clean faces. Among spectators only two values were checked, water's binding among O on Ru and CO's barrier to burning among O on Rh (with 0.44 of a layer, against the measured 0.5), and the mean absolute error was 0.18 eV (20% of the mean size) in rev-vdW-DF2, 0.33 (37%) in r²SCAN+rVV10, 0.18 (21%) in optB88-vdW and 0.27 (30%) in RPBE. These are too few for a pass.", "A lower arrangement may exist. A fragment that is no step's reactant has seldom had such a start.", "Of 161 random states and tops on covered faces, a search twice as long from another seed found one lower by over 0.1 eV for 29 (18%), by 1.12 eV at most, and only a higher one for 25. It found one for 1 of the 2 that had none.", "In 14 random cases with no spin in the narrower cells, VASP's r²SCAN+rVV10 gave the saddles' heights over their two ends within 0.008 eV of this program's on average (1.0% of their mean size), and 0.04 eV at worst."], "search": "The learned potential PET-MAD relaxed 73 starts, and then 32 changes to the lowest. Some were set aside, as a spectator broke up (13 starts); it broke up (2 starts); it bonded to a spectator (1 start). Another learned potential relaxed the lowest again. DFT relaxed 4 of the proposed structures.", "reaction": "2 CH4(g) → C2H5* + 1.5 H2(g)", "its_energy_eV": {"covered": {"rev-vdW-DF2": 0.9, "r²SCAN+rVV10": 0.92, "optB88-vdW": 0.94, "RPBE": 2.16, "range": "1.26 eV, 102% of their mean size (0.04 eV without RPBE)", "signs": "agree"}, "clean": {"rev-vdW-DF2": 0.4, "r²SCAN+rVV10": 0.38, "optB88-vdW": 0.49, "RPBE": 1.32}}, "rise_from_the_clean_face_eV": {"rev-vdW-DF2": 0.5, "r²SCAN+rVV10": 0.54, "optB88-vdW": 0.45, "RPBE": 0.84, "range": "0.39 eV, 67% of their mean size (0.09 eV without RPBE)", "signs": "agree"}, "in_rev-vdW-DF2": {"bonded": "C to 3 Mo; H to 1 Mo (×2); C to 1 Mo", "bonded_on_the_clean_face": "C to 3 Mo; H to 1 Mo (×3); C to 1 Mo", "bonds_to_the_slab_Å": {"C1–Mo(s)": [2.26, 2.46, 2.52], "H2–Mo(s)": [2.14], "C4–Mo(s)": [2.58], "H7–Mo(s)": [2.12]}, "own_bonds_Å": {"C1–H2": 1.13, "C1–H3": 1.13, "C1–C4": 1.52, "C4–H5": 1.1, "C4–H6": 1.1, "C4–H7": 1.15}, "bader_charge_e": -0.54, "bader_charges_e": {"C1": -0.42, "H2": -0.04, "H3": -0.04, "C4": -0.03, "H5": 0.02, "H6": 0.01, "H7": -0.05}, "work_function_eV": {"the_layer_alone": 3.34, "with_it": 3.32}, "wavenumbers_cm-1": "139 178 214 254 299 400 608 914 951 1004 1126 1168 1270 1320 1378 1488 2370 2594 2633 2949 3008", "to_the_nearest_spectators_Å": ["H3–H(l) 1.88", "H6–H(l) 2.20", "H2–H(l) 2.39"], "structure_Å": "C1 0.00 0.00 1.66; H2 0.00 1.11 1.89; H3 -1.05 -0.32 1.94; C4 1.03 -0.70 2.54; H5 0.56 -1.39 3.26; H6 1.68 0.01 3.07; H7 1.76 -1.37 1.96; Mo(s) 1.19 -0.92 -0.02; Mo(s) 0.24 1.63 -0.16; Mo(s) -1.55 -0.84 -0.13; H(l) -2.29 -1.39 2.85; H(l) 1.77 2.20 2.94; H(l) -1.97 2.35 2.44"}, "notes": ["Some of the clean face's values are from a cell of another width."], "run_times": ["a search for a fragment's layers with the learned potential PET-MAD (244 atoms): 8,285 s on 16 vCPUs (AMD EPYC).", "anneals by molecular dynamics, and relaxations with a learned potential, and not DFT (164 atoms): 132 s on one shared H100.", "relaxations with a learned potential, and not DFT, 2 runs (164 to 171 atoms): 2 s each on one shared H100.", "rev-vdW-DF2 relaxation of a slab in our DFT code, 8 runs (164 to 171 atoms): 277 to 1,099 s each on 16 vCPUs (AMD EPYC, Intel Xeon).", "a run of our DFT code that needed more memory (164 atoms): 347 s on 16 vCPUs (AMD EPYC).", "rev-vdW-DF2 single point on a slab in our DFT code, with a search for lower electronic states (164 atoms): 299 s on 32 vCPUs (AMD EPYC).", "a search for a fragment's poses with the learned potential PET-MAD (107 atoms): 189 s on 16 vCPUs (AMD EPYC).", "a search for a fragment's poses among spectators with the learned potential PET-MAD (171 atoms): 756 s on 16 vCPUs (Intel Xeon).", "rev-vdW-DF2 single point on a slab in our DFT code, with a search for lower electronic states, 3 runs (164 to 171 atoms): 218 to 1,869 s each on 16 vCPUs (AMD EPYC, Intel Xeon).", "r²SCAN+rVV10 single point on a slab in our DFT code, with a search for lower electronic states, 2 runs (164 to 171 atoms): 386 to 633 s each on 16 vCPUs (AMD EPYC, Intel Xeon).", "optB88-vdW single point on a slab in our DFT code, with a search for lower electronic states, 2 runs (164 to 171 atoms): 138 to 186 s each on 16 vCPUs (AMD EPYC).", "RPBE single point on a slab in our DFT code, with a search for lower electronic states, 2 runs (164 to 171 atoms): 93 to 348 s each on 16 vCPUs (AMD EPYC, Intel Xeon).", "rev-vdW-DF2 force constants of an adsorbate by finite differences in our DFT code, 2 runs (171 atoms): 931 to 1,899 s each on 16 vCPUs (AMD EPYC, Intel Xeon)."]}